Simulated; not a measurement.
{"formula": "Na2CdCl4", "space_group": "Pbam", "property": "Seebeck coefficient against doping and temperature", "of": {"carriers": "holes"}, "method": {"name": "Boltzmann equation at a constant relaxation time, on HSE06's bands with spin–orbit coupling, as our own script fitted them to its levels and r²SCAN's", "program": "The DFT code and BoltzTraP2 26.3.1", "known_error": "In our only tests with gaps over 1 eV in r²SCAN, on three oxides and TiCoSb, whose gaps reach 2.2 eV, it fell short of all 14 measured coefficients, typically by a third. Our checks add no k-points between the lines that a note describes, so a value can occasionally be off by several times what they show, above all where many bands cross near an edge, as in a supercell."}, "notes": ["Each mass is that of one parabolic band with as many holes and the same conductivity or Seebeck coefficient.", "The values without an axis are for grains of all orientations side by side.", "While one sign of carrier conducts, the coefficient depends on how the relaxation time changes with energy, and not on its length. The second set of values has scattering in proportion to the density of states, which in doped crystals missed measurements by more, nearly always falling short, and sometimes had the wrong sign.", "Doping only moves the Fermi level in the static crystal's bands, which is crude at 10²¹ per cm³. Phonon drag and polarons are left out, and whether the crystal can be so doped or so heated isn't calculated.", "The remaining notes are on the crystal's structure and ground state.", "The gap of a halide in r²SCAN is typically 25 to 35% too narrow, by our tests."], "caution": "Some of these results are doubtful; see the notes after them.", "values": {"net_doping_per_cm3": [1e+18, 1e+19, 1e+20, 1e+21], "seebeck_coefficient_microvolt_per_K": {"300 K": [752, 554, 358, 173], "600 K": [819, 620, 422, 225], "900 K": [851, 653, 454, 256]}, "seebeck_coefficient_with_scattering_by_density_of_states_microvolt_per_K": {"300 K": [676, 478, 285, 124], "600 K": [786, 588, 391, 202], "900 K": [834, 636, 438, 243]}, "seebeck_coefficient_by_axis_microvolt_per_K": {"a": {"300 K": [751, 553, 357, 177], "600 K": [837, 638, 440, 246], "900 K": [883, 685, 486, 290]}, "b": {"300 K": [744, 545, 349, 163], "600 K": [799, 601, 402, 203], "900 K": [823, 625, 426, 226]}, "c": {"300 K": [782, 584, 386, 197], "600 K": [847, 649, 451, 252], "900 K": [873, 675, 476, 277]}}, "conductivity_over_relaxation_time_1e18_per_ohm_m_s": {"300 K": [0.0087, 0.087, 0.86, 7.9], "600 K": [0.0065, 0.065, 0.65, 6.1], "900 K": [0.0053, 0.053, 0.53, 5.0]}, "conductivity_over_relaxation_time_by_axis_1e18_per_ohm_m_s": {"a": {"300 K": [0.0052, 0.052, 0.51, 4.6], "600 K": [0.0041, 0.041, 0.41, 4.0], "900 K": [0.0038, 0.038, 0.38, 3.7]}, "b": {"300 K": [0.016, 0.16, 1.6, 14], "600 K": [0.011, 0.11, 1.1, 9.7], "900 K": [0.0077, 0.077, 0.77, 7.2]}, "c": {"300 K": [0.005, 0.05, 0.5, 5.0], "600 K": [0.0047, 0.047, 0.47, 4.7], "900 K": [0.0043, 0.043, 0.43, 4.3]}}, "fermi_level_below_the_valence_band_top_eV": {"300 K": [-0.16, -0.1, -0.04, 0.03], "600 K": [-0.38, -0.26, -0.14, -0.01], "900 K": [-0.62, -0.44, -0.26, -0.07]}, "conductivity_mass_in_electron_masses": {"300 K": [3.2, 3.2, 3.3, 3.6], "600 K": [4.3, 4.3, 4.4, 4.6], "900 K": [5.3, 5.3, 5.4, 5.6]}, "seebeck_mass_in_electron_masses": {"300 K": [7.4, 7.4, 7.5, 7.6], "600 K": [6.2, 6.2, 6.2, 5.9], "900 K": [5.3, 5.3, 5.3, 5.1]}, "highest_power_factor_over_relaxation_time_1e10_W_per_m_K2_s": {"300 K": 24, "600 K": 31, "900 K": 33}, "doping_at_that_power_factor_per_cm3": {"300 K": 1e+21, "600 K": 1e+21, "900 K": 1e+21}, "seebeck_coefficient_at_that_power_factor_microvolt_per_K": {"300 K": 173, "600 K": 225, "900 K": 256}, "gap_of_these_bands_eV": 5.11}, "structure": {"cell": {"a": 7.002, "b": 11.986, "c": 3.928}, "sites": [["Na", "4g", 0.0877, 0.3178, 0], ["Cd", "2b", 0, 0, 0.5], ["Cl", "4g", 0.2478, 0.0434, 0], ["Cl", "4h", 0.1254, 0.7964, 0.5]], "relaxed_in": "r²SCAN", "starting_structure": "a calculated one from the Materials Project"}, "ground_state": {"method": "r²SCAN", "program": "dft", "energy_above_hull_meV_per_atom": 5, "magnetic_order": "none"}, "notes_on_the_results": {"notes": ["The bands are r²SCAN's, corrected by a fit to HSE06's own levels at 38 k-points. Near the edges the fit misses a point that is left out of it by about 2 meV, on average.", "The bands have a gap of 5.11 eV, against a gap of 4.39 eV in r²SCAN with spin–orbit coupling.", "Within 0.3 eV of their top, the valence bands have maxima at a point near k = (0.32, 0, 0.02) (2 valleys), at the zone-boundary point k = (0, 0, 0.5) (one valley, 0.04 eV lower), at the zone-boundary point k = (0.5, 0, 0) (one valley, 0.04 eV lower), at a point near k = (0.08, 0.5, 0.24) (2 valleys, 0.09 eV lower) and further off at other points. Here k is in the reciprocal axes of the conventional cell. Valleys with a barrier of under 15 meV between them count as one. Where two bands cross, the interpolation can make the crossing look like a valley.", "The sums count the calculated bands' states within 1.2 eV of the band edges, with BoltzTraP2's limit on the Fermi function's argument (fd._FD_XMAX) set to 60. For the second set, our script finds the mean squared velocity at each energy in bins of 0.005 meV, on up to eight randomly shifted k-meshes.", "BoltzTraP2 interpolated the bands from 756 k-points that symmetry leaves distinct, and misses further points near the edges by about 1 meV. The crystal's lattice planes lie up to 12.0 Å apart, so each k-point near a band edge was put on a line of 16 across the zone, at right angles to those planes. As a check, the sums were repeated with lines of half as many, and with a Fourier series that is smoother from one line to the next, each time with other random shifts. That changes the given tables of Seebeck coefficients and conductivities by 4% or less, with a coefficient's size taken as at least 86 μV/K and at most 500.", "The highest power factor is sought among the dopings of 10¹⁷ to 10²¹ per cm³ that give the coefficient the carriers' own sign, and leave the Fermi level within 0.5 eV of the gap. At 300, 600 and 900 K it is still rising at one of those limits.", "The remaining notes are on the crystal's structure and ground state.", "Learned potentials relaxed some other structures of this formula and put them higher, and DFT didn't calculate them, so one may still be lower."]}, "run_times": {"this_property": ["r²SCAN+SOC single point with band energies, 5 runs (14 atoms, 30 k-points): from 11 s (bands at 8 k-points) to 29 s (bands at 63 k-points) on 16 vCPUs (AMD EPYC), summing to 1.8 min.", "Gaussian-process model of a hybrid's correction to the bands, 3 runs: 2 s each on 4 vCPUs (Intel Xeon), summing to 6 s.", "HSE06+SOC single point with band energies, 3 runs (14 atoms, 18 k-points, light settings): from 47 s (bands at 9 k-points) to 52 s (bands at 12 k-points) on 32 vCPUs (AMD EPYC), summing to 2.5 min.", "r²SCAN+SOC single point with band energies, 6 runs (14 atoms, 30 k-points): from 35 s (bands at 99 k-points) to 98 s (bands at 100 k-points) on 16 vCPUs (Intel Xeon), summing to 6.1 min.", "BoltzTraP2, band interpolation and Boltzmann transport, 3 runs (14 atoms, 17 bands): from 22 s (411 irreducible k-points) to 27 s (756 irreducible k-points) on 4 vCPUs (Intel Xeon), summing to 72 s.", "BoltzTraP2, band interpolation and search for valleys (14 atoms, 17 bands, 164 irreducible k-points): 3 s on 4 vCPUs (Intel Xeon).", "Together these used 3.6 vCPU-hours."]}}